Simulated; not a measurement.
{"formula": "Ca4PtAu", "space_group": "C2/c", "property": "orbital make-up of the electronic states", "method": {"name": "r²SCAN, with Löwdin's projections of the states", "program": "our DFT code", "known_error": "In our tests on 61 crystals, our DFT code and VASP agreed within 0.05 eV on a centre and 1 point on a share nine times in ten, but another choice of orbitals often changes a share by 10 to 60% of itself, and typically moves a centre by 0.1 eV, or by 0.3 for an early metal's d and 0.7 for a metal's p."}, "notes": ["Our DFT code projects the states on free atoms' orbitals, made orthogonal by Löwdin's method, and our own script averages over energy, so counts and shares are approximate.", "A shell's centre is the mean energy of the middle 80% of its filled states, over all its element's atoms, and its marks are the means around their 10% and 90% points. Its count includes its share of the bonds, so a formally empty shell has one too.", "Energies are from the Fermi level, and states are counted down to −12 eV. A shell may have gaps between its marks, so its centre is a mean and needn't be a level. Weight in a distant band can pull a mark far out, and the centre too.", "Densities of states are of both spins, and are converged to about 5%, except beside narrow peaks and in dips. Those at the Fermi level are averaged over about 0.1 eV, so beside a steep edge they take in its tail.", "The empty d shell of Ca is projected on for the shares, and not for the counts.", "The d shell of Ca is wide enough to take in part of the neighbours' states, so its weight at the Fermi level can be too high.", "These states are calculated without spin–orbit coupling, which would split Au 5d and Pt 5d."], "caution": "Some of these results are doubtful; see the notes after them.", "structure": {"cell": {"a": 9.357, "b": 13.483, "c": 6.689, "beta": 124.38}, "sites": [["Ca", "8f", 0.1214, 0.1754, 0.0903], ["Ca", "8f", 0.2026, 0.4415, 0.2667], ["Pt", "4e", 0, 0.0043, 0.25], ["Au", "4e", 0, 0.6357, 0.25]], "relaxed_in": "r²SCAN", "starting_structure": "a calculated one from the Alexandria database"}, "values": {"filled_shells": {"Pt 5d": {"electrons_per_atom": 9.5, "centre_eV": -3.2, "lower_mark_eV": -3.6, "upper_mark_eV": -2.5}, "Au 5d": {"electrons_per_atom": 9.9, "centre_eV": -4.82, "lower_mark_eV": -5.0, "upper_mark_eV": -4.6}}, "states_at_the_fermi_level_per_eV_per_atom": 0.52, "mean_states_per_eV_per_atom_in_ranges_from_the_fermi_level": {"−1.5 to 0 eV": 0.44, "−0.3 to 0 eV": 0.48, "0 to 0.3 eV": 0.57, "0 to 1.5 eV": 0.87}, "shares_at_the_fermi_level_percent": {"Ca 3d": 53, "Pt 5d": 3, "Au 5d": 1, "the rest": 43}, "states_at_the_fermi_level_per_eV_per_atom_of_its_element": {"Ca 3d": 0.41, "Pt 5d": 0.1, "Au 5d": 0.032}}, "ground_state": {"method": "r²SCAN", "program": "our DFT code", "energy_above_hull_meV_per_atom": 32, "magnetic_order": "none"}, "notes_on_the_results": {"notes": ["Within 1.5 eV of the Fermi level the density of states, per eV and atom and averaged over about 0.1 eV, is highest (1.20) at +1.40 eV. Within 1.5 eV of the Fermi level it is lowest (0.35) at −1.15 eV.", "The rest of the states lies in shells that aren't named, such as most elements' outer s, or in no orbital, as between the atoms. At the Fermi level it is so large that the named shells are a poor description. Most metals' empty p shells aren't projected on, so their neighbours' counts and shares take in part of that weight."]}, "run_times": {"this_property": ["Our DFT code, r²SCAN single point with density of states, 2 runs (12 atoms, 6×6×6 k-mesh, 11×11×11 k-mesh for the density of states): 74 to 78 s each on 16 vCPUs (AMD EPYC).", "Of these, the runs added for the analysis of the shells (methods run: r²SCAN) used 20 vCPU-minutes.", "Of these, the runs added for the analysis of the Fermi level (methods run: r²SCAN) used 21 vCPU-minutes.", "A calculation may also rest on runs that weren't added for it."]}}